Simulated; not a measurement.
{"step": "MoF5* + SiH3* → MoF4* + SiH3F*", "face": "hexagonal MoSi₂(10-11)", "about": "Part of a network of reactions for the thermal atomic layer deposition of MoSi2 on itself. The slab was cut from the crystal at rev-vdW-DF2's lattice (a = 4.612, c = 6.600 Å), and is 6.8 Å thick, with its lowest 45% of atoms held and Si outermost. In rev-vdW-DF2 it had the lowest surface energy, by only 0.7%, of 24 endings of 6 low-index faces that aren't polar, each in its smallest cell, at chemical potentials midway between those of the film's equilibria with its two neighbouring solids. In rev-vdW-DF2's tests of this slab with Cl, CO and an adatom, a finer k-mesh than the energies' moved an energy of adsorption by up to 0.02 eV (1.5%), a wider cell (where the site was the same) by 0.02 eV (1.3%), and more held layers by 0.03 eV (2.0%), where the percentages are of those energies' mean size. The solid MoSi2 of a cycle's reactions is the usual form, against which this one's static energy is +0.028 eV an atom in rev-vdW-DF2. The film is taken to be this form of the crystal, though it may grow in another, or be amorphous.", "method": "Plane-wave PAW DFT in our DFT code. rev-vdW-DF2 made the structures and vibrations, from starts that learned potentials proposed, and r²SCAN+rVV10, optB88-vdW and RPBE are single points on those structures. optB88-vdW is close kin to rev-vdW-DF2, so their agreement shows little, and RPBE has no dispersion, so it binds large fragments too weakly. A star marks what is adsorbed. Each fragment is alone in its cell on a clean face, where a film that grows is crowded and rough. Energies are electronic, with no zero-point energy unless they say so. The slab is Mo18Si42, with its lowest 27 atoms held, in a cell of 1.07 nm² by 25 Å, with a dipole correction. Its k-mesh is 2×2 shifted for structures and 3×3 for energies, which are extrapolated from a Gaussian smearing of 0.2 eV. Each energy had a search for lower electronic states. rev-vdW-DF2's also tested for a magnet, and the other methods have spin only where it found one. Wavenumbers are with the slab held still, so by the reduced mass the stretch of a bond to one of its atoms is too low, by up to about half where that atom is much the lighter. Reactants and products are each at their lowest found, and apart, from runs that aren't among those timed here. For a metal complex that any cycle doses, a whole silane, H2, O2, O3 and N2O, that is only among the forms in which it lands from the gas. Atoms count as bonded within 1.22 times the sum of their covalent radii plus 0.1 Å, and hollows of different stacking aren't told apart.", "search": "The learned potential PET-MAD began 36 scans and 80 guesses with the bonds half made, and refined the lowest, which it also tried at 24 other places. Another learned potential climbed from 32 copies of the lowest tops. DFT tried 1 of the lowest paths, and a lower one may exist. Moves between sites and conformers are taken to be faster than the step. One calculator jumped between all these structures, which is the likely cause of any warning on its trajectory's energy.", "known_errors": ["Against 15 barriers of small molecules on Ru, Rh, Ir and NiAl, derived from measurements (three are those of functionals that match molecular beams, one of them RPBE), the mean absolute error was 0.41 eV (46% of the mean size) in rev-vdW-DF2, 0.50 (55%) in r²SCAN+rVV10, 0.35 (39%) in optB88-vdW and 0.16 (18%) in RPBE. On average rev-vdW-DF2 put the 7 from the gas 0.56 eV (77%) too low, the 5 splittings on the surface 0.29 eV (31%) too low and the 3 recombinations 0.28 eV (22%) too high. In rev-vdW-DF2, 29 differences between them of over 0.2 eV (0.87 on average) were 58% off, and 86% had the right sign. So rev-vdW-DF2 missed our pass mark (0.2 eV and 25%, with differences under 50% off and 85% right in sign). RPBE met it. Trends between faces are barely tested. No measured case had a halogen, a precursor or a large ligand, or was on Mo or a silicide.", "In all 26 whole reactions that were checked against tabulated enthalpies (of metal halides, carbonyls and RuO₄), all four methods put the way from the gaseous precursor to the film too far uphill, by a mean 1.6 to 1.9 eV a molecule (47% to 57% of the mean size). Their spread doesn't show this error, and how it's shared among the steps is unknown.", "A random 162 steps were searched again on PET-MAD alone, about three times as hard and from another seed. In rev-vdW-DF2 its top was over 0.1 eV lower (about 14% of a typical barrier) in 24, and that much higher in 11. Only 10 of the lower ones were converged saddles that lead to the products, and those were at most 0.5 eV lower.", "As a test of the program alone, VASP made r²SCAN+rVV10 single points on the same structures for 1099 steps of smaller fragments without spin. Its barriers differed from our DFT code's by a mean 0.004 eV (0.6% of their mean size), and by at most 0.03."], "outcome": "The top is a saddle that was converged on DFT's forces, with a negative curvature along its mode. DFT relaxations from its two sides gave the structures before and after it. Those could stop at 0.05 eV/Å, so either may be a shelf and no true minimum.", "top_above_the_reactants_eV": {"rev-vdW-DF2": 1.02, "r²SCAN+rVV10": 1.24, "optB88-vdW": 0.91, "RPBE": 0.9, "range": "0.34 eV, 33% of their mean size (0.33 eV without RPBE)"}, "reaction_energy_eV": {"rev-vdW-DF2": 0.07, "r²SCAN+rVV10": 0.49, "optB88-vdW": -0.02, "RPBE": -0.2, "range": "0.69 eV, 354% of their mean size (0.51 eV without RPBE)", "signs": "differ, but only by RPBE's"}, "rates": {"about": "By transition-state theory, at kT/h over the highest in free energy of the top and the two sides, with no tunnelling, diffusion or count of equivalent paths. Where two fragments meet, a constant is per site, and is to be multiplied by both coverages. The adsorbate's atoms vibrate harmonically on a rigid slab, with imaginary modes and those under 50 cm⁻¹ raised to that, which understates the entropy of what is loosely bound.", "°C": [200, 300, 400], "forward": {"rev-vdW-DF2_zero_point_change_to_the_top_eV": 0.03, "rev-vdW-DF2_prefactor_over_the_top_at_300_°C_per_s": "2.6e+13", "log10_rate_constant_per_s": {"rev-vdW-DF2": [2.2, 4.2, 5.6], "r²SCAN+rVV10": [-0.1, 2.3, 4.0], "optB88-vdW": [3.4, 5.2, 6.4], "RPBE": [3.5, 5.3, 6.5], "range": [3.6, 3.0, 2.5], "range_without_RPBE": [3.5, 2.9, 2.4]}}, "backward": {"rev-vdW-DF2_zero_point_change_to_the_top_eV": -0.03, "rev-vdW-DF2_prefactor_over_the_top_at_300_°C_per_s": "3.2e+11", "log10_rate_constant_per_s": {"rev-vdW-DF2": [1.7, 3.4, 4.6], "r²SCAN+rVV10": [3.8, 5.2, 6.2], "optB88-vdW": [2.0, 3.7, 4.8], "RPBE": [0.1, 2.1, 3.5], "range": [3.7, 3.1, 2.7], "range_without_RPBE": [2.1, 1.8, 1.6]}}}, "in_rev-vdW-DF2": {"apart": {"MoF5*": "Mo to 2 Mo and 2 Si; F to 1 Si (×3); F to 1 Mo", "SiH3*": "Si to 1 Mo and 1 Si; H to 1 Mo", "MoF4*": "Mo to 2 Mo and 1 Si; F to 1 Si (×3)", "SiH3F*": "no bond to the slab"}, "along_the_path": {"before": {"eV_against_the_top_on_the_structures_mesh": -0.57, "parting_Mo1–F2_Å": 1.94, "forming_F2–Si7_Å": 2.85, "bonded": "Mo to 2 Mo and 2 Si; F to 1 Mo; F to 1 Si (×2); Si to 1 Si"}, "top": {"eV_against_the_top_on_the_structures_mesh": 0.0, "parting_Mo1–F2_Å": 2.16, "forming_F2–Si7_Å": 1.84, "bonded": "Mo to 2 Mo and 2 Si; F to 1 Mo and 1 Si; F to 1 Si (×2); Si to 1 Si"}, "after": {"eV_against_the_top_on_the_structures_mesh": -1.21, "parting_Mo1–F2_Å": 3.28, "forming_F2–Si7_Å": 1.63, "bonded": "Mo to 2 Mo and 2 Si; F to 1 Mo and 1 Si; F to 1 Si (×2)"}}, "at_the_top": {"bonds_to_the_slab_Å": {"Mo1–Si(s)": [2.47, 2.97], "Mo1–Mo(s)": [2.85, 3.0], "F3–Si(s)": [2.19], "F3–Mo(s)": [2.24], "F4–Si(s)": [1.75], "F5–Si(s)": [1.72], "Si7–Si(s)": [2.7]}, "own_bonds_Å": {"Mo1–F2": 2.16, "Mo1–F3": 2.08, "Mo1–F4": 2.18, "Mo1–F5": 2.3, "Mo1–F6": 1.9, "F2–Si7": 1.84, "Si7–H8": 1.51, "Si7–H9": 1.49, "Si7–H10": 1.49}, "bader_charge_e": -1.65, "bader_charges_e": {"Mo1": 1.56, "F2": -0.82, "F3": -0.74, "F4": -0.83, "F5": -0.85, "F6": -0.59, "Si7": 2.54}, "work_function_eV": {"clean": 5.07, "with_it": 5.5}, "d_band_centre_of_the_bonded_atoms_when_clean_eV": -0.19, "moment_of_the_cell_μB": 0.72, "largest_move_of_a_slab_atom_Å": 0.95, "wavenumbers_cm-1": "211i 40 85 87 96 129 143 148 158 180 183 205 215 239 268 292 308 315 383 441 477 596 620 687 807 964 1025 2053 2156 2196", "structure_Å": "Mo1 0.00 0.00 1.02; F2 0.85 1.74 1.98; F3 -1.89 0.78 0.69; F4 1.74 -1.11 1.73; F5 -1.25 -1.93 1.04; F6 -0.59 -0.22 2.81; Si7 0.78 3.48 2.60; H8 0.79 4.97 2.41; H9 2.12 3.22 3.19; H10 -0.42 3.20 3.42; Mo(s) 0.49 -1.26 -1.66; Mo(s) -0.93 1.56 -1.17; Si(s) 1.57 0.94 -0.63; Si(s) 2.43 -1.48 0.17; Si(s) -3.89 0.01 0.21; Si(s) -1.66 -2.49 -0.53; Si(s) -0.03 3.67 0.03"}}, "notes": ["SiH3F* is taken as it lands from the gas, with no full bond from its Si to the slab. A form with one may be much lower, and may be the one in which it lands on another face."], "notes_on_the_results": {"doubts": ["MoF5* moves an atom of the slab by 1.09 Å, so it doesn't simply lie on the face as that was cut.", "MoF4* moves an atom of the slab by 0.98 Å, so it doesn't simply lie on the face as that was cut.", "The top moves an atom of the slab by 0.95 Å, so it doesn't simply lie on the face as that was cut."]}, "run_times": ["a search for a fragment's poses with the learned potential PET-MAD (66 atoms): 1,379 s on 16 vCPUs (Intel Xeon).", "a search for a step's saddles with the learned potential PET-MAD (70 atoms): 3,224 s on 16 vCPUs (AMD EPYC).", "rev-vdW-DF2 search for a saddle and its ends in our DFT code, with the learned potential PET-MAD choosing the steps (70 atoms): 484 s on 16 vCPUs (AMD EPYC).", "rev-vdW-DF2 relaxation of a slab in our DFT code (60 atoms): 35 s on 16 vCPUs (Intel Xeon).", "rev-vdW-DF2 single point on a slab in our DFT code, with a search for lower electronic states, 3 runs (60 to 70 atoms): 21 to 204 s each on 16 vCPUs (AMD EPYC, Intel Xeon).", "r²SCAN+rVV10 single point on a slab in our DFT code, with a search for lower electronic states, 2 runs (60 to 70 atoms): 94 to 454 s each on 16 vCPUs (Intel Xeon).", "optB88-vdW single point on a slab in our DFT code, with a search for lower electronic states, 2 runs (60 to 70 atoms): 38 to 108 s each on 16 vCPUs (AMD EPYC, Intel Xeon).", "RPBE single point on a slab in our DFT code, with a search for lower electronic states, 2 runs (60 to 70 atoms): 33 to 104 s each on 16 vCPUs (AMD EPYC, Intel Xeon).", "searches for saddles and their ends with a learned potential, and not DFT (70 atoms): 32 s on one shared H100.", "rev-vdW-DF2 force constants of an adsorbate by finite differences in our DFT code, 2 runs (70 atoms): 966 to 1,168 s each on 16 vCPUs (Intel Xeon)."]}